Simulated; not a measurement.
{"formula": "LaRuZn4", "space_group": "Cmmm", "property": "Bader charges", "method": {"name": "r²SCAN, with Bader's analysis of the density", "program": "our DFT code", "known_error": "In our tests on over 100 crystals, our DFT code's and VASP's mean charges of an element differed by 0.01 e in the median, and by about 0.3 e at most, in perchlorates, where our DFT code's match a calculation with all the electrons."}, "notes": ["Sites are numbered by element in the order of the structure's list, and are given only where an element's atoms differ by 0.05 e or more.", "A Bader charge is not an oxidation state: in a salt it's usually smaller, and in an alloy it also counts how the atoms share the space.", "Our own script averages the atoms' charges, and gives any maximum of the density on a bond between two like atoms of a non-metal or metalloid to those atoms.", "Electrons between the atoms, as in an electride, count as an atom's unless the density has a maximum there."], "structure": {"cell": {"a": 5.397, "b": 8.508, "c": 5.253}, "sites": [["La", "2a", 0, 0, 0], ["Ru", "2d", 0, 0, 0.5], ["Zn", "4f", 0.25, 0.25, 0.5], ["Zn", "4l", 0, 0.5, 0.265]], "relaxed_in": "r²SCAN", "starting_structure": "a calculated one from the Alexandria database"}, "values": {"mean_charges_e": {"La": 1.33, "Ru": -0.94, "Zn": -0.1}, "charges_of_unlike_sites_e": {"Zn1": -0.03, "Zn2": -0.17}, "mean_basin_volumes_Å3": {"La": 24.1, "Ru": 20.2, "Zn": 19.1}}, "ground_state": {"method": "r²SCAN", "program": "our DFT code", "energy_above_hull_meV_per_atom": 107, "magnetic_order": "none"}, "run_times": {"this_property": ["Our DFT code, r²SCAN single point with Bader charges (6 atoms, 720 k-points): 42 s on 4 vCPUs (Intel Xeon)."]}}